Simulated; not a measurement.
{"formula": "Rb2UPo3", "space_group": "C2/m", "property": "magnetic ground state among collinear orders", "method": {"name": "r²SCAN+rVV10", "program": "dft", "known_error": "On compounds of Ce, Yb and the actinides in our tests, it told rightly whether a magnet has a net moment or is an antiferromagnet in 29 of 41, and gave moments to 30 of 43 that have no magnetic order."}, "notes": ["The moments are spins alone, and a site's is that within a sphere whose radius is about 0.4 of its atom's shortest bond.", "A label such as Po1 counts that element's sites, in the structure's order.", "The values with spin–orbit coupling rest on a further run, with no atom moved and the spins started along c. All the others leave it out. A small change in an actinide's spin doesn't show that the coupling matters little.", "Nearly all the compounds of Po from which the hull is built are copies of like elements' compounds, so a missing competing phase is likelier than usual.", "A partly filled 5f shell has several states in r²SCAN, and a calculation can end in one that is up to 0.1 eV per atom above the lowest, with another gap and another ranking of the magnetic orders.", "The moments on uranium are the spins alone, without the orbital moment, which opposes the spin and is usually as large or larger. The real moments on uranium, and their order, may be quite different, or they may vanish.", "The fillings of the 5f orbitals in these states weren't compared, so some of the difference between them may not be a coupling of the spins.", "Without spin–orbit coupling, the gap in r²SCAN+rVV10 of a compound of Pb, Bi or Po can be far wider than the real one, as it is in PbTe and Bi₂Te₃."], "caution": "Some of these results are doubtful; see the notes after them.", "structure": {"cell": {"a": 8.314, "b": 14.358, "c": 9.048, "beta": 107.93}, "sites": [["Rb", "2a", 0, 0, 0], ["Rb", "2d", 0, 0.5, 0.5], ["Rb", "4g", 0, 0.3488, 0], ["U", "4h", 0, 0.1683, 0.5], ["Po", "4i", 0.1979, 0, 0.7054], ["Po", "8j", 0.2414, 0.1869, 0.2871]], "relaxed_in": "r²SCAN+rVV10", "starting_structure": "a guess, made by putting other elements into another crystal's structure, with its cell estimated from like compounds, by learned potentials and a fit to DFT's volumes"}, "values": {"magnetic_order": "antiferromagnetic", "kind_of_order_is_decided_in_this_method": true, "net_moment_μB_per_formula_unit": 0.0, "site_moments_μB": {"U": [2.38, -2.38], "Po1": [0.1, -0.1], "Po2": [0.1, -0.1, 0.0]}, "with_spin_orbit": {"sizes_of_spin_moments_μB": {"U": 2.27}}, "without_it_on_the_same_k_points": {"sizes_of_spin_moments_μB": {"U": 2.38}}, "list_of_orders": [{"order": "the ground state's order (spins opposed in half of the U–U pairs at 4.73 Å, none at 4.81 Å and half at 9.14 Å)", "energy_meV_per_magnetic_atom": -74}, {"order": "spins opposed in none of the U–U pairs at 4.73 Å, all at 4.81 Å and none at 9.14 Å", "energy_meV_per_magnetic_atom": -70}, {"order": "spins opposed in none of the U–U pairs at 4.73 Å, all at 4.81 Å and all at 9.14 Å", "energy_meV_per_magnetic_atom": -70}, {"order": "spins opposed in all of the U–U pairs at 4.73 Å, all at 4.81 Å and none at 9.14 Å", "energy_meV_per_magnetic_atom": -22}, {"order": "parallel spins", "energy_meV_per_magnetic_atom": 0}]}, "ground_state": {"method": "r²SCAN+rVV10", "program": "dft", "energy_above_hull_meV_per_atom": 0}, "notes_on_the_results": {"notes": ["By their coarse meshes of k-points, the list's energies can be several meV off.", "Spins are opposed in half of the U–U pairs at 4.77 Å and in none at 4.83 Å. The spins form (110) layers 2.3 to 4.6 Å apart, two up and two down.", "This is the lowest state found from 11 collinear starts. The list's distances and energies, per U, are from rougher runs with fewer k-points, on the structure relaxed from parallel spins. With the two compared states relaxed and with the full k-points, this state lies 85 meV per U below parallel spins. The list leaves out further states, from −22 up. In the list, the state at 0 is a metal.", "The ground state's band edges weren't searched for again with spin–orbit coupling, so its gap with that may be too wide."]}}